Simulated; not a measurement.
{"material": "Rh₂Si on diamond(110)", "family": "contacts to diamond", "design": {"semiconductor": "diamond", "face": "(110)", "contact": "Rh2Si", "termination": null}, "name": "Rh₂Si on diamond(110)", "semiconductor": "diamond", "semiconductor_face": "(110)", "contact": "Rh2Si", "contact_structure": "Co₂Si type", "contact_space_group": "Pnma", "spin": "none, so any magnetic order is left out", "terminating_element": null, "segregated_element": null, "method": "Periodic cells of alternating semiconductor and contact, each with two interfaces and its own orientation of the contact, which takes the strain. The learned potential PET-MAD chose each cell's endings and arrangement. Our DFT code then relaxed all but the semiconductor's middle in r²SCAN (PAW, 480 eV). A barrier joins r²SCAN's Fermi level to the bulk's HSE06 band edges through the electrostatic potential in that middle, with spin–orbit coupling in the valence edge. It and the interface energy are means of the cell's two interfaces. The interface energy is against the bulk semiconductor and the strained contact, whose strain energy is the learned potential's, at the chemical potentials given, which are in the middle of any range that is left free, and against the pure element for any added atoms. That with no reservoir has each cell at the potentials that favour it least, of those that the two crystals allow. A relaxation has settled once its forces are under 0.12 eV/Å and the next step promises under 0.03 eV, or once they are under 0.35 eV/Å and two steps have gained under 0.03 eV.", "check_against_measurements": {"summary": "This method failed its comparison with measurements on such contacts. Against published hole barriers of 38 contacts on bare or terminated diamond, it was 0.62 eV off (root mean square), and 0.31 eV too high on average. The difference between two contacts or terminations was 0.66 eV off, which ties with the 0.67 eV of predicting none. Compounds and interface energies are unchecked. That comparison came before terminated faces were made to keep their order, and a rerun of most of those cases was no better. The calculated gap is 5.30 eV, against a measured 5.47 (as quoted by Baumann and Nemanich, Journal of Applied Physics 83, 2072, 1998). So these values are this method's, and aren't known to be a real contact's.", "properties": {}}, "notes": ["with one cell, the barrier is that of the arrangement found, and another search could give a different one", "every interface is clean and at 0 K; the search lets the outer 3 to 4 Å of each crystal mix, which for a reactive metal can take up most or all of the contact, as that may be only 11 Å thick", "the search is short and can miss the lowest arrangement, and the barriers have no image lowering or band bending", "the k-mesh is shifted to leave out the zone's centre, so states at a band's very edge aren't sampled; a negative barrier means that the Fermi level lies in the band, and its size is rough", "VASP supplied the band edges' small steps from the k-mesh to the true extrema, and the spin–orbit shift"], "electron_barrier_eV": 4.16, "hole_barrier_eV": 1.14, "hse06_band_gap_eV": 5.3, "interface_energy_J_per_m2": 4.34, "interface_energy_with_no_reservoir_J_per_m2": 4.68, "values_are": "means over the cells", "cells_without_a_result": 0, "barrier_standard_error_eV": 0.14, "barrier_standard_error_is": "from the 0.14 eV by which such a contact's cells usually scatter", "chemical_potentials_against_the_elements_eV": {"C": 0.0, "Rh": -0.56, "Si": -1.12}, "cells": [{"contact_face": "(100)", "contact_strains_percent": [-3.3, -3.7], "area_angstrom2": 53.8, "formula": "C156Rh36Si16", "electron_barrier_eV": 4.16, "hole_barrier_eV": 1.14, "interface_energy_J_per_m2": 4.34, "k_mesh": [4, 4, 1], "largest_force_eV_per_angstrom": 0.273, "relaxation_settled": true, "thickest_mixed_layer_angstrom": 0.0, "contact_atoms": 52, "contact_atoms_over_3.6_angstrom_from_the_semiconductors": 32, "structure_from_the_learned_potential": {"lattice_angstrom": [[0.0, 7.121, 0.0], [-7.553, 0.0, 0.0], [-1.889, -1.435, 30.007]], "species": ["Rh", "Rh", "Rh", "Rh", "Rh", "Rh", "Si", "Si", "Si", "Si", "Rh", "Rh", "Rh", "Rh", "Rh", "Rh", "C", "C", "C", "C", "C", "C", "C", "C", "C", "C", "C", "C", "C", "C", "C", "C", "C", "C", "C", "C", "C", "C", "C", "C", "C", "C", "C", "C", "C", "C", "C", "C", "C", "C", "C", "C", "C", "C", "C", "C", "C", "C", "C", "C", "C", "C", "C", "C", "C", "C", "C", "C", "C", "C", "C", "C", "C", "C", "C", "C", "C", "C", "C", "C", "C", "C", "C", "C", "C", "C", "C", "C", "C", "C", "C", "C", "C", "C", "C", "C", "C", "C", "C", "C", "C", "C", "C", "C", "C", "C", "C", "C", "C", "C", "C", "C", "C", "C", "C", "C", "C", "C", "C", "C", "C", "C", "C", "C", "C", "C", "C", "C", "C", "C", "C", "C", "C", "C", "C", "C", "C", "C", "C", "C", "C", "C", "C", "C", "C", "C", "C", "C", "C", "C", "C", "C", "C", "C", "C", "C", "C", "C", "C", "C", "C", "C", "C", "C", "C", "C", "C", "C", "C", "C", "C", "C", "Rh", "Rh", "Rh", "Rh", "Rh", "Rh", "Si", "Si", "Si", "Si", "Rh", "Rh", "Rh", "Rh", "Rh", "Rh", "Rh", "Rh", "Si", "Si", "Si", "Si", "Rh", "Rh", "Rh", "Rh", "Rh", "Rh", "Rh", "Rh", "Si", "Si", "Si", "Si", "Rh", "Rh"], "cartesian_positions_angstrom": [[-6.29, 0.619, -11.598], [-2.517, 0.608, -11.552], [-4.483, 5.392, -11.074], [-0.554, 5.392, -11.074], [-0.646, 2.452, -10.675], [-4.387, 2.452, -10.67], [-2.519, 3.972, -10.022], [-6.295, 3.946, -10.028], [-4.426, 0.287, -9.821], [-0.61, 0.287, -9.823], [-2.518, 6.245, -9.055], [-6.296, 1.594, -8.956], [-6.292, 6.047, -8.65], [-2.515, 1.893, -8.637], [-4.415, 4.021, -8.494], [-0.63, 4.025, -8.496], [-2.519, 6.1, -6.968], [-6.295, 1.916, -6.936], [-3.818, 5.316, -6.912], [-1.213, 5.321, -6.909], [-4.987, 2.693, -6.899], [-0.05, 2.691, -6.904], [-5.069, 6.143, -6.848], [-3.739, 1.861, -6.844], [-1.293, 1.855, -6.843], [-7.51, 6.142, -6.846], [-2.515, 2.62, -6.741], [-6.289, 5.376, -6.738], [-2.521, 7.089, -5.733], [-6.295, 0.917, -5.725], [-1.26, 0.839, -5.713], [-3.77, 0.852, -5.71], [-5.042, 0.035, -5.714], [0.012, 0.029, -5.709], [-3.781, 4.446, -5.644], [-2.513, 3.613, -5.646], [-6.292, 4.382, -5.644], [-1.243, 4.444, -5.642], [-5.017, 3.56, -5.634], [-0.008, 3.554, -5.637], [-2.519, 6.228, -4.416], [-6.293, 1.778, -4.416], [-3.78, 5.348, -4.407], [-1.268, 1.76, -4.417], [-7.55, 6.236, -4.41], [-5.038, 6.24, -4.411], [-3.77, 1.767, -4.41], [-5.029, 2.656, -4.397], [-1.258, 5.348, -4.406], [-2.517, 2.664, -4.393], [-0.009, 2.651, -4.399], [-6.293, 5.342, -4.4], [0.0, 0.0, -3.147], [-1.259, 4.451, -3.147], [0.0, 3.561, -3.147], [-1.259, 0.89, -3.147], [-5.036, 0.0, -3.147], [-6.294, 4.451, -3.147], [-5.036, 3.561, -3.147], [-6.294, 0.89, -3.147], [-2.518, 0.0, -3.147], [-3.777, 4.451, -3.147], [-2.518, 3.561, -3.147], [-3.777, 0.89, -3.147], [-6.294, 1.78, -1.888], [0.0, 6.231, -1.888], [-6.294, 5.341, -1.888], [0.0, 2.67, -1.888], [-3.777, 1.78, -1.888], [-5.036, 6.231, -1.888], [-3.777, 5.341, -1.888], [-5.036, 2.67, -1.888], [-1.259, 1.78, -1.888], [-2.518, 6.231, -1.888], [-1.259, 5.341, -1.888], [-2.518, 2.67, -1.888], [-5.036, 3.561, -0.629], [-6.294, 0.89, -0.629], [-5.036, 0.0, -0.629], [-6.294, 4.451, -0.629], [-2.518, 3.561, -0.629], [-3.777, 0.89, -0.629], [-2.518, 0.0, -0.629], [-3.777, 4.451, -0.629], [0.0, 3.561, -0.629], [-1.259, 0.89, -0.629], [0.0, 0.0, -0.629], [-1.259, 4.451, -0.629], [-3.777, 5.341, 0.629], [-5.036, 2.67, 0.629], [-3.777, 1.78, 0.629], [-5.036, 6.231, 0.629], [-1.259, 5.341, 0.629], [-2.518, 2.67, 0.629], [-1.259, 1.78, 0.629], [-2.518, 6.231, 0.629], [-6.294, 5.341, 0.629], [-7.553, 2.67, 0.629], [-6.294, 1.78, 0.629], [-7.553, 6.231, 0.629], [-2.518, 0.0, 1.888], [-3.777, 4.451, 1.888], [-2.518, 3.561, 1.888], [-3.777, 0.89, 1.888], [0.0, 0.0, 1.888], [-1.259, 4.451, 1.888], [0.0, 3.561, 1.888], [-1.259, 0.89, 1.888], [-5.036, 0.0, 1.888], [-6.294, 4.451, 1.888], [-5.036, 3.561, 1.888], [-6.294, 0.89, 1.888], [-1.259, 1.78, 3.147], [-2.518, 6.231, 3.147], [-1.259, 5.341, 3.147], [-2.518, 2.67, 3.147], [-6.294, 1.78, 3.147], [-7.553, 6.231, 3.147], [-6.294, 5.341, 3.147], [-7.553, 2.67, 3.147], [-3.777, 1.78, 3.147], [-5.036, 6.231, 3.147], [-3.777, 5.341, 3.147], [-5.036, 2.67, 3.147], [-5.031, -0.001, 4.403], [-2.517, 0.0, 4.396], [-6.29, 0.892, 4.4], [0.006, -0.002, 4.403], [-3.775, 0.894, 4.401], [-1.254, 0.887, 4.398], [-3.765, 4.445, 4.408], [-5.036, 3.569, 4.404], [-7.55, 3.566, 4.41], [-1.262, 4.45, 4.405], [-2.511, 3.555, 4.413], [-6.294, 4.452, 4.412], [-2.519, 6.228, 5.648], [-6.294, 1.786, 5.651], [-5.029, 6.224, 5.663], [-0.0, 6.222, 5.66], [-3.785, 1.798, 5.651], [-1.247, 1.789, 5.648], [-3.774, 5.328, 5.666], [-7.547, 2.686, 5.67], [-5.042, 2.689, 5.663], [-1.259, 5.332, 5.662], [-2.513, 2.669, 5.677], [-6.292, 5.343, 5.674], [-3.777, 0.898, 6.89], [-5.013, 0.009, 6.899], [-2.507, 0.066, 6.892], [-0.007, 7.127, 6.892], [-1.238, 0.895, 6.888], [-6.289, 0.834, 6.901], [-5.039, 3.598, 6.965], [-3.767, 4.414, 6.965], [-7.543, 3.597, 6.973], [-1.258, 4.42, 6.966], [-2.512, 3.535, 6.983], [-6.291, 4.483, 6.988], [-2.519, 6.196, 7.985], [-6.291, 1.834, 7.992], [-5.068, 2.592, 8.099], [-3.737, 5.428, 8.097], [-7.515, 2.587, 8.102], [-1.299, 5.431, 8.1], [-3.824, 1.765, 8.156], [-4.989, 6.248, 8.163], [-1.209, 1.76, 8.154], [-0.048, 6.252, 8.16], [-2.515, 2.533, 8.192], [-6.296, 5.477, 8.22], [-4.399, 0.43, 9.743], [-0.636, 0.43, 9.745], [-6.286, 2.555, 9.891], [-2.514, 5.533, 9.9], [-2.51, 2.871, 10.212], [-6.296, 5.323, 10.307], [-4.387, 4.162, 11.076], [-0.646, 4.163, 11.084], [-2.516, 0.507, 11.277], [-6.293, 0.472, 11.276], [-4.422, 1.995, 11.921], [-0.607, 1.995, 11.924], [-4.32, 6.177, 12.32], [-0.702, 6.18, 12.329], [-6.292, 3.844, 12.808], [-2.519, 3.832, 12.855], [-6.288, 0.936, 13.556], [-2.516, 0.965, 13.58], [-6.293, 5.84, 14.089], [-2.518, 5.856, 14.113], [-4.407, 2.315, 14.234], [-0.623, 2.308, 14.239], [-4.408, 4.61, 14.767], [-0.628, 4.605, 14.762], [-4.407, 0.26, 15.531], [-0.623, 0.249, 15.513], [-6.29, 2.754, 15.727], [-2.524, 2.765, 15.747], [-6.292, 5.529, 16.495], [-2.52, 5.533, 16.501], [-6.29, 0.703, 17.024], [-2.52, 0.709, 17.02], [-4.407, 4.298, 17.175], [-0.629, 4.284, 17.151], [-4.409, 2.078, 17.705], [-0.627, 2.052, 17.677]]}, "structure_relaxed_in_r2scan": {"lattice_angstrom": [[0.0, 7.121, 0.0], [-7.553, 0.0, 0.0], [-1.877, -1.331, 29.989]], "species": ["Rh", "Rh", "Rh", "Rh", "Rh", "Rh", "Si", "Si", "Si", "Si", "Rh", "Rh", "Rh", "Rh", "Rh", "Rh", "C", "C", "C", "C", "C", "C", "C", "C", "C", "C", "C", "C", "C", "C", "C", "C", "C", "C", "C", "C", "C", "C", "C", "C", "C", "C", "C", "C", "C", "C", "C", "C", "C", "C", "C", "C", "C", "C", "C", "C", "C", "C", "C", "C", "C", "C", "C", "C", "C", "C", "C", "C", "C", "C", "C", "C", "C", "C", "C", "C", "C", "C", "C", "C", "C", "C", "C", "C", "C", "C", "C", "C", "C", "C", "C", "C", "C", "C", "C", "C", "C", "C", "C", "C", "C", "C", "C", "C", "C", "C", "C", "C", "C", "C", "C", "C", "C", "C", "C", "C", "C", "C", "C", "C", "C", "C", "C", "C", "C", "C", "C", "C", "C", "C", "C", "C", "C", "C", "C", "C", "C", "C", "C", "C", "C", "C", "C", "C", "C", "C", "C", "C", "C", "C", "C", "C", "C", "C", "C", "C", "C", "C", "C", "C", "C", "C", "C", "C", "C", "C", "C", "C", "C", "C", "C", "C", "Rh", "Rh", "Rh", "Rh", "Rh", "Rh", "Si", "Si", "Si", "Si", "Rh", "Rh", "Rh", "Rh", "Rh", "Rh", "Rh", "Rh", "Si", "Si", "Si", "Si", "Rh", "Rh", "Rh", "Rh", "Rh", "Rh", "Rh", "Rh", "Si", "Si", "Si", "Si", "Rh", "Rh"], "cartesian_positions_angstrom": [[-6.303, 0.616, -11.559], [-2.534, 0.556, -11.455], [-4.471, 5.417, -11.038], [-0.592, 5.412, -11.034], [-0.666, 2.431, -10.67], [-4.392, 2.439, -10.668], [-2.528, 3.98, -10.011], [-6.308, 3.924, -10.004], [-4.443, 0.311, -9.706], [-0.622, 0.305, -9.704], [-2.535, 6.233, -9.032], [-6.309, 1.66, -8.923], [-6.305, 6.045, -8.647], [-2.528, 1.895, -8.624], [-4.42, 4.032, -8.5], [-0.641, 4.033, -8.502], [-2.53, 6.119, -6.941], [-6.306, 1.902, -6.9], [-3.83, 5.335, -6.895], [-1.229, 5.336, -6.893], [-4.999, 2.681, -6.894], [-0.058, 2.681, -6.895], [-5.083, 6.158, -6.825], [-3.75, 1.854, -6.825], [-1.308, 1.856, -6.825], [-7.529, 6.16, -6.825], [-2.529, 2.631, -6.734], [-6.306, 5.382, -6.736], [-2.52, 7.098, -5.725], [-6.299, 0.917, -5.712], [-1.272, 0.859, -5.704], [-3.774, 0.853, -5.706], [-5.05, 0.035, -5.702], [0.002, 0.038, -5.702], [-3.798, 4.457, -5.641], [-2.529, 3.631, -5.653], [-6.303, 4.381, -5.652], [-1.258, 4.456, -5.641], [-5.032, 3.558, -5.642], [-0.021, 3.561, -5.644], [-2.522, 6.236, -4.418], [-6.299, 1.781, -4.411], [-3.784, 5.356, -4.401], [-1.266, 1.774, -4.407], [-7.551, 6.238, -4.409], [-5.046, 6.238, -4.409], [-3.773, 1.77, -4.411], [-5.033, 2.658, -4.402], [-1.26, 5.356, -4.401], [-2.521, 2.671, -4.402], [-0.007, 2.662, -4.404], [-6.298, 5.339, -4.404], [0.0, 0.0, -3.147], [-1.259, 4.451, -3.147], [0.0, 3.561, -3.147], [-1.259, 0.89, -3.147], [-5.036, 0.0, -3.147], [-6.294, 4.451, -3.147], [-5.036, 3.561, -3.147], [-6.294, 0.89, -3.147], [-2.518, 0.0, -3.147], [-3.777, 4.451, -3.147], [-2.518, 3.561, -3.147], [-3.777, 0.89, -3.147], [-6.294, 1.78, -1.888], [0.0, 6.231, -1.888], [-6.294, 5.341, -1.888], [0.0, 2.67, -1.888], [-3.777, 1.78, -1.888], [-5.036, 6.231, -1.888], [-3.777, 5.341, -1.888], [-5.036, 2.67, -1.888], [-1.259, 1.78, -1.888], [-2.518, 6.231, -1.888], [-1.259, 5.341, -1.888], [-2.518, 2.67, -1.888], [-5.036, 3.561, -0.629], [-6.294, 0.89, -0.629], [-5.036, 0.0, -0.629], [-6.294, 4.451, -0.629], [-2.518, 3.561, -0.629], [-3.777, 0.89, -0.629], [-2.518, 0.0, -0.629], [-3.777, 4.451, -0.629], [0.0, 3.561, -0.629], [-1.259, 0.89, -0.629], [0.0, 0.0, -0.629], [-1.259, 4.451, -0.629], [-3.777, 5.341, 0.629], [-5.036, 2.67, 0.629], [-3.777, 1.78, 0.629], [-5.036, 6.231, 0.629], [-1.259, 5.341, 0.629], [-2.518, 2.67, 0.629], [-1.259, 1.78, 0.629], [-2.518, 6.231, 0.629], [-6.294, 5.341, 0.629], [-7.553, 2.67, 0.629], [-6.294, 1.78, 0.629], [-7.553, 6.231, 0.629], [-2.518, 0.0, 1.888], [-3.777, 4.451, 1.888], [-2.518, 3.561, 1.888], [-3.777, 0.89, 1.888], [0.0, 0.0, 1.888], [-1.259, 4.451, 1.888], [0.0, 3.561, 1.888], [-1.259, 0.89, 1.888], [-5.036, 0.0, 1.888], [-6.294, 4.451, 1.888], [-5.036, 3.561, 1.888], [-6.294, 0.89, 1.888], [-1.259, 1.78, 3.147], [-2.518, 6.231, 3.147], [-1.259, 5.341, 3.147], [-2.518, 2.67, 3.147], [-6.294, 1.78, 3.147], [-7.553, 6.231, 3.147], [-6.294, 5.341, 3.147], [-7.553, 2.67, 3.147], [-3.777, 1.78, 3.147], [-5.036, 6.231, 3.147], [-3.777, 5.341, 3.147], [-5.036, 2.67, 3.147], [-5.041, 0.001, 4.401], [-2.526, 0.006, 4.399], [-6.301, 0.887, 4.401], [-0.009, 0.002, 4.4], [-3.785, 0.893, 4.403], [-1.267, 0.893, 4.405], [-3.772, 4.45, 4.411], [-5.035, 3.564, 4.41], [-7.549, 3.567, 4.41], [-1.26, 4.45, 4.41], [-2.516, 3.562, 4.409], [-6.291, 4.452, 4.412], [-2.521, 6.24, 5.658], [-6.297, 1.778, 5.656], [-5.031, 6.222, 5.66], [-0.008, 6.223, 5.657], [-3.784, 1.794, 5.658], [-1.256, 1.796, 5.659], [-3.77, 5.336, 5.669], [-7.548, 2.679, 5.666], [-5.045, 2.679, 5.669], [-1.27, 5.338, 5.667], [-2.52, 2.674, 5.672], [-6.296, 5.345, 5.676], [-3.787, 0.894, 6.898], [-5.021, -0.003, 6.901], [-2.516, 0.073, 6.908], [-0.011, 7.116, 6.901], [-1.244, 0.892, 6.897], [-6.293, 0.818, 6.906], [-5.05, 3.595, 6.964], [-3.777, 4.418, 6.963], [-7.55, 3.596, 6.961], [-1.271, 4.418, 6.961], [-2.524, 3.54, 6.972], [-6.3, 4.476, 6.981], [-2.518, 6.195, 7.994], [-6.298, 1.819, 7.989], [-5.078, 2.595, 8.082], [-3.74, 5.417, 8.084], [-7.517, 2.597, 8.081], [-1.297, 5.417, 8.084], [-3.826, 1.774, 8.149], [-4.994, 6.238, 8.153], [-1.213, 1.772, 8.149], [-0.043, 6.238, 8.153], [-2.518, 2.552, 8.158], [-6.296, 5.457, 8.197], [-4.404, 0.422, 9.756], [-0.631, 0.421, 9.758], [-6.298, 2.557, 9.881], [-2.52, 5.532, 9.905], [-2.515, 2.797, 10.181], [-6.29, 5.341, 10.289], [-4.382, 4.141, 10.963], [-0.649, 4.147, 10.962], [-2.516, 0.53, 11.261], [-6.297, 0.472, 11.268], [-4.433, 2.013, 11.926], [-0.606, 2.02, 11.928], [-4.352, 6.156, 12.295], [-0.681, 6.159, 12.291], [-6.29, 3.897, 12.708], [-2.522, 3.831, 12.822], [-6.295, 0.966, 13.586], [-2.517, 0.95, 13.601], [-6.294, 5.862, 14.045], [-2.52, 5.849, 14.088], [-4.4, 2.339, 14.236], [-0.636, 2.328, 14.243], [-4.421, 4.652, 14.744], [-0.617, 4.646, 14.732], [-4.404, 0.315, 15.578], [-0.631, 0.29, 15.575], [-6.297, 2.802, 15.668], [-2.517, 2.827, 15.67], [-6.282, 5.587, 16.502], [-2.53, 5.593, 16.514], [-6.302, 0.778, 17.012], [-2.512, 0.788, 17.004], [-4.407, 4.379, 17.2], [-0.628, 4.39, 17.159], [-4.406, 2.153, 17.66], [-0.632, 2.167, 17.645]]}}], "notes_on_the_results": {"notes": ["the search could add or remove atoms at the chemical potentials given, as if from a reservoir, and the interface energy includes what that gained; had the two crystals been their only source, with pure elements left over, the same cells would give 4.68 J/m², or less if those elements reacted in turn"]}, "run_times": ["structure search with the learned potential PET-MAD (208 atoms): 1,161 s on 16 vCPUs (AMD EPYC).", "r²SCAN relaxation in our DFT code (208 atoms): 509 s on 16 vCPUs (Intel Xeon).", "r²SCAN single point in our DFT code (208 atoms): 1,022 s on 16 vCPUs (Intel Xeon)."]}